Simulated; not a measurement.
{"formula": "YAgS2", "space_group": "P3m1", "property": "large polarons", "method": {"name": "r²SCAN, by Fröhlich's model and Feynman's solution of it, from the band masses, the Born charges and the vibrations at Γ", "program": "dft", "known_error": "In our tests on six simple semiconductors and halides, the electrons' coupling lay within 20% of the value that follows from measurements in five (listed by Devreese, arXiv:cond-mat/0004497) and was half of it in CuCl (whose measured phonon we took from memory), and holes, edges of d or f bands and compounds of Pb, Bi or Po weren't tested."}, "notes": ["Masses are in electron masses, at the polar phonons' energy from each band edge, and α is the Fröhlich coupling. The model leaves out short-range forces, which can trap a carrier whatever its α.", "Here k is in the reciprocal vectors of the cell that is given.", "The remaining notes are on the crystal's structure and ground state.", "r²SCAN puts Cu's and Ag's filled d levels too high, so such a compound's gap is typically 0.6 to 1.1 eV too narrow, and can close."], "caution": "The crystal's structure or ground state is in some doubt; see the notes after the results.", "values": {"electron_frohlich_coupling": 1.72, "electron_polaron_binding_meV": 63, "electron_polaron_mass_m_e": 1.4, "hole_frohlich_coupling": null, "hole_polaron_binding_meV": null, "hole_polaron_mass_m_e": null, "mean_longitudinal_polar_phonon_meV": 36}, "structure": {"cell": {"a": 4.033, "c": 6.634}, "sites": [["Ag", "1a", 0, 0, 0], ["Y", "1b", "1/3", "2/3", 0.4217], ["S", "1a", 0, 0, 0.6283], ["S", "1c", "2/3", "1/3", 0.1869]], "relaxed_in": "r²SCAN", "starting_structure": "a calculated one from the Open Quantum Materials Database"}, "ground_state": {"method": "r²SCAN", "program": "dft", "energy_above_hull_meV_per_atom": 8, "magnetic_order": "none"}, "notes_on_the_results": {"notes": ["ε∞ is 6.20 and ε₀ is 13.4, and 1/ε∞ − 1/ε₀, as a mean over directions, is 0.0844. The longitudinal polar modes that screen most lie between 34 and 42 meV.", "Electrons, at L: the conductivity mass is 0.94, and α uses ⟨√m⟩² = 1.1. Summed over the polar modes, α is 1.72, and with a mean phonon of 36 meV the length √(ħ/2mω) is 9.7 Å. The polaron is bound by 63.4 meV, and its mass is 1.4. With the band's anisotropy, the coupling is taken to add to the polaron's mass as α = 2.13 would in a round band. By direction and band, the masses run from about 0.47 to 2.6 or more, so one mass stands for them only roughly.", "Holes, at a point near k = (0.1, 0.07, 0): the conductivity mass is 1.0, and α uses ⟨√m⟩² = 1.3. Summed over the polar modes, α is 1.94, and with a mean phonon of 36 meV the length √(ħ/2mω) is 9.0 Å. The polaron is bound by 72.1 meV, and its mass is 1.7. With the band's anisotropy, the coupling is taken to add to the polaron's mass as α = 2.40 would in a round band. By direction and band, the masses run from about 0.54 to 5.7 or more, so one mass stands for them only roughly. None of these numbers for the holes counts as a value, since in r²SCAN another valley at Γ, or a flat stretch of the band, lies within 0.05 eV of their edge, and the model leaves that out.", "The remaining notes are on the crystal's structure and ground state.", "The crystal lies 8 meV per atom above another structure of this formula, one built by analogy with a form of YCuS₂, in space group Pnma."]}, "run_times": {"this_property": ["r²SCAN DFPT Γ-point phonons, permittivity and Born charges with their ground state (4 atoms, 196 k-points, further k-points of its own for the field's response): 35 s on 4 vCPUs (AMD EPYC).", "r²SCAN single point with band energies, 5 runs (4 atoms, 144 k-points): from 6 s (bands at 1 k-point) to 19 s (bands at 393 k-points) on 4 vCPUs (Intel Xeon), summing to 47 s.", "Together these used 5.5 vCPU-minutes."]}}